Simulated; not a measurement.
{"formula": "VO(SO4)", "space_group": "P4/n", "property": "lattice thermal conductivity", "of": {"temperature_K": 600}, "method": {"name": "the phonons' Boltzmann equation with three-phonon, four-phonon and isotope scattering but none by spins, and wave-like tunnelling between branches, on forces from r²SCAN+U+rVV10", "program": "The DFT code, phono3py 4.13 and FourPhonon 1.3, with our own scripts for the force constants", "known_error": "In our test of r²SCAN near 300 K on 44 crystals that are bonded in three dimensions, it lay typically 13% above single crystals' measured values and 50% above polycrystals', and one in ten was off by a factor of 2. None of those was a metal or a magnet, or held hydrogen."}, "notes": ["The conductivity is a mean over directions, for the perfect lattice as it is at 0 K, whether or not that survives to this temperature.", "The force constants were fitted to the forces in 100 randomly displaced supercells, with Born charges found by perturbation theory with PBEsol+U, on the crystal as relaxed in that, with a U of 2.4 eV on V.", "The forces are those of the ferromagnetic state that was calculated, at 0 K. Heat that the spins carry is left out, and so is their scattering of phonons. That scattering would lower the lattice's part, above all where the spins are disordered. In our test at 300 K, MnF₂, MnO and MnTe, and NiO and Fe₂O₃ with a U, came out at 0.7 to 1.4 times their measured conductivities, but Cr₂O₃ at 3.4 times.", "The strongest bonds set the cubic forces' share, which says little of a loosely held atom.", "The carriers' medians are weighted by the heat that each mode carries, and that of the free path needn't be the product of the other two. These medians follow whichever modes still carry the heat, so more scattering can raise them.", "The carriers' speed along a direction is only its part that way, and the figures that name no direction are of the mean.", "Branches are counted from the lowest at each wavevector.", "The phonons' mesh has 539 wavevectors, and a listed mode's share of the heat is that of all its equivalent wavevectors together. The modes nearest Γ also stand for the longer waves that the mesh misses, so their shares, and those of the lowest frequencies, depend on the mesh. The four-phonon rates are sampled at random, so the lifetime and share of a mode that is scattered mostly that way can be far off.", "Tunnelling between branches is in the conductivity, and is left out of the shares of the heat and of the medians.", "The grains' walls are taken to scatter every phonon. The values by axis within one grain have the bulk crystal's tunnelling.", "An element's sites are numbered in the order in which the structure lists them.", "The heat capacity and the diffusivity too are the vibrations' alone.", "Wavevectors q are in the reciprocal axes of the conventional cell.", "The remaining notes are on the crystal's structure and ground state.", "A real form can lie above another if it is made at high pressure or temperature. DFT can also misrank two forms, as r²SCAN puts rutile above anatase, and hcp Co above bcc.", "r²SCAN+U+rVV10 can choose the wrong magnetic order, or give one to a crystal that really has none.", "A U can give moments to a compound with one d electron that really has none, as it does the metal SrVO₃, and VO₂, whose ions really pair."], "caution": "The crystal's structure or ground state is in some doubt; see the notes after the results.", "values": {"conductivity_W_per_m_K": 6.4, "conductivity_by_axis_W_per_m_K": {"a": 8.1, "b": 8.1, "c": 2.9}, "isotopically_pure_conductivity_W_per_m_K": 6.4, "conductivity_in_100_nm_grains_W_per_m_K": 5.2, "conductivity_by_axis_within_one_100_nm_grain_W_per_m_K": {"a": 6.5, "b": 6.5, "c": 2.5}, "frequency_below_which_heat_is_carried_in_100_nm_grains_cm-1": {"50%": 114, "90%": 392}, "percent_of_heat_by_the_lowest_three_branches_in_100_nm_grains": 60, "lattice_thermal_diffusivity_mm2_per_s": 2.0, "isochoric_heat_capacity_MJ_per_m3_K": 3.21, "heat_carriers": {"median_free_path_nm": 14, "median_speed_km_per_s": 3.4, "median_lifetime_ps": 3.6, "percent_of_heat_capacity_that_carries_half_the_heat": 1.8}, "heat_carriers_along_the_best_direction": {"median_speed_km_per_s": 2.9, "median_lifetime_ps": 3.7, "percent_of_heat_capacity_that_carries_half_the_heat": 0.98}, "heat_carriers_along_the_worst_direction": {"median_speed_km_per_s": 2.2, "median_lifetime_ps": 2.0, "percent_of_heat_capacity_that_carries_half_the_heat": 1.4}, "frequency_below_which_heat_is_carried_cm-1": {"50%": 98, "90%": 339}, "percent_of_heat_by_frequency_cm-1": {"0 to 100": 51, "100 to 200": 32, "200 to 300": 4, "300 to 400": 5, "400 to 500": 2, "500 to 600": 1, "over 600": 5}, "percent_of_heat_by_branch": {"1": 21, "2": 28, "3": 18, "4": 5, "5": 3, "6": 2, "7 to 42": 23}, "modes_that_carry_the_most_heat": [{"branch": 2, "at": "q = (1/7, 0, 0)", "equivalent_wavevectors": 4, "frequency_cm-1": 29, "speed_km_per_s": 3.8, "lifetime_ps": 53, "percent_of_heat": 4.6}, {"branch": 3, "at": "q = (1/7, 0, 1/11)", "equivalent_wavevectors": 8, "frequency_cm-1": 69, "speed_km_per_s": 7.3, "lifetime_ps": 5.5, "percent_of_heat": 3.2}, {"branch": 1, "at": "q = (1/7, 0, 1/11)", "equivalent_wavevectors": 8, "frequency_cm-1": 38, "speed_km_per_s": 3.5, "lifetime_ps": 22, "percent_of_heat": 2.9}, {"branch": 3, "at": "q = (1/7, 0, 0)", "equivalent_wavevectors": 4, "frequency_cm-1": 64, "speed_km_per_s": 8.0, "lifetime_ps": 6.2, "percent_of_heat": 2.5}, {"branch": 1, "at": "q = (1/7, 0, 0)", "equivalent_wavevectors": 4, "frequency_cm-1": 26, "speed_km_per_s": 3.4, "lifetime_ps": 31, "percent_of_heat": 2.2}, {"branch": 3, "at": "q = (1/7, 1/7, 1/11)", "equivalent_wavevectors": 8, "frequency_cm-1": 80, "speed_km_per_s": 6.2, "lifetime_ps": 5.3, "percent_of_heat": 2.0}, {"branch": 2, "at": "q = (1/7, 1/7, 1/11)", "equivalent_wavevectors": 8, "frequency_cm-1": 69, "speed_km_per_s": 5.4, "lifetime_ps": 7.0, "percent_of_heat": 1.9}, {"branch": 2, "at": "q = (1/7, 2/7, 1/11)", "equivalent_wavevectors": 8, "frequency_cm-1": 90, "speed_km_per_s": 5.9, "lifetime_ps": 6.1, "percent_of_heat": 1.7}], "heat_capacity_weighted_anharmonic_linewidth_percent_of_frequency": 2.3, "cubic_forces_at_classical_thermal_displacements_percent_of_harmonic": 18, "four_phonon_percent_of_heat_carrying_phonons_scattering": 22, "tunnelling_percent_of_conductivity": 7}, "structure": {"origin_choice": 2, "cell": {"a": 6.233, "c": 3.955}, "sites": [["V", "2c", 0.25, 0.25, 0.1258], ["S", "2a", 0.25, 0.75, 0], ["O", "2c", 0.25, 0.25, 0.7216], ["O", "8g", 0.0626, 0.7042, 0.7832]], "relaxed_in": "r²SCAN+U+rVV10 (U = 1 eV on V)", "starting_structure": "a measured one from the Crystallography Open Database"}, "ground_state": {"method": "r²SCAN+U+rVV10", "program": "dft", "energy_above_hull_meV_per_atom": 11, "magnetic_order": "ferromagnetic", "kind_of_order_is_decided_in_this_method": false}, "notes_on_the_results": {"notes": ["The conductivity would be 37% higher without four-phonon scattering, and unchanged in the relaxation-time approximation.", "Our own correction for the longest sound waves, which phono3py's mesh samples poorly, gives 10% of the conductivity.", "Tunnelling isn't calculated again for the mean values without four-phonon scattering, with one isotope of each element and in grains, but is held at 0.44 W/(m K).", "By the fitted force constants, the lowest optical mode at Γ is 133 cm⁻¹, moving the atoms mostly perpendicular to c, with 54% of its kinetic energy on O (28% on O1 and 26% on O2), 36% on V and 10% on S; and the lowest mode of the waves that double the cell, at Z, is 78 cm⁻¹, moving the atoms mostly perpendicular to c, with 49% of its kinetic energy on O (49% on O2), 27% on V and 24% on S.", "A separate calculation of its harmonic spectrum, by frozen waves, found no imaginary mode at its own wavevectors.", "The remaining notes are on the crystal's structure and ground state.", "The crystal lies 11 meV per atom above another structure of this formula, a measured one (COD 1557985) in space group Pnma.", "The magnetic order is undecided, since the lowest states are too close to rank with confidence.", "The gap depends on the order: in r²SCAN+U+rVV10 and on the same k-points, another state, with opposed spins and no net moment, has a gap that is 0.32 eV wider."]}, "run_times": {"this_property": ["Drawing of randomly displaced supercells: 2 s on 4 vCPUs (Intel Xeon).", "r²SCAN+U+rVV10 single point, 104 runs (spin-polarised): from 17 s (42 atoms, 15 k-points) to 78 s (70 atoms, 3×3×3 k-mesh) on 16 vCPUs, summing to 56 min.", "PBEsol+U single point, 5 runs (14 atoms, spin-polarised): from 4 s (45 k-points, light settings) to 10 s (216 k-points) on 4 vCPUs (AMD EPYC), summing to 29 s.", "PBEsol+U search for the lowest filling of the orbitals, 2 runs (14 atoms, 16 k-points, spin-polarised, light settings): 2 to 3 s each on 4 vCPUs (AMD EPYC).", "PBEsol+U relaxation (14 atoms, 54 k-points, spin-polarised, 8 steps): 10 s on 4 vCPUs (AMD EPYC).", "PBEsol+U single point with band energies (14 atoms, 216 k-points, bands at 67 k-points, spin-polarised): 7 s on 16 vCPUs (AMD EPYC).", "PBEsol+U single point with band energies, 2 runs (14 atoms, 216 k-points, spin-polarised): 9 s (bands at 13 k-points) and 12 s (bands at 19 k-points) on 4 vCPUs (AMD EPYC).", "PBEsol+U DFPT permittivity and Born charges with their ground state (14 atoms, 90 k-points, 360-point k-mesh for the field's response in a reduced basis, 896-point k-mesh for the sum of the electric susceptibility, spin-polarised): 1.8 min on 16 vCPUs (AMD EPYC).", "phono3py and FourPhonon, phonon Boltzmann transport with three-phonon scattering and randomly sampled four-phonon processes, after a fit of force constants to given forces (14 atoms, 539 three-phonon q-points): 4.4 min on 16 vCPUs (AMD EPYC).", "Together these used 17 vCPU-hours."]}}